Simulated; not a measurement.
{"formula": "CrAs", "space_group": "P6_3/mmc", "property": "relaxed structure and ground state", "method": {"name": "BLYP", "program": "dft", "in_general": "The crystal is relaxed with density functional theory in a plane-wave PAW code, using BLYP, a GGA functional, with spin. DFT starts from a learned potential's guess (PET-MAD or PET-OMat) where that lies near the starting structure, and from the starting structure too where the guess goes far. A few collinear magnetic orders are tried wherever a moment survives, and the relaxation keeps the starting symmetry unless such an order lowers it. All this is at 0 K, for perfectly ordered crystals, without zero-point energy, spin–orbit coupling, a Hubbard U or long-range dispersion forces."}, "structure": {"cell": {"a": 3.841, "c": 5.426}, "sites": [["Cr", "2a", 0, 0, 0], ["As", "2c", "1/3", "2/3", 0.25]], "relaxed_in": "BLYP", "starting_structure": "a measured one from the Crystallography Open Database", "before_relaxation": {"space_group": "Pnma", "cell": {"a": 5.741, "b": 3.486, "c": 6.222}, "sites": [["Cr", "4c", 0.01, 0.25, 0.19], ["As", "4c", 0.2, 0.25, 0.58]]}}, "values": {"volume_Å3_per_atom": 17.33, "density_g_per_cm3": 6.08, "formation_energy_eV_per_atom": -0.13, "band_gap_eV": 0.0, "magnetic_order": "antiferromagnetic", "net_spin_moment_μB_per_formula_unit": 0.0, "largest_atomic_spin_moment_μB": 2.52}, "measured": ["The calculation began from the structure of COD 9008929 (Wyckoff, Crystal Structures, volume 1, 1963)."], "notes_on_the_results": {"notes": ["Relaxed CrAs: space group P6_3/mmc, 4 atoms in the primitive cell, 17.33 Å³ per atom, 6.08 g/cm³", "The crystal began in space group Pnma with 8 atoms in the primitive cell, and ended within 0.03 Å of this higher symmetry.", "Neighbours: Cr has 6 As at 2.60 Å and 2 Cr at 2.71 Å [CrAs₆ octahedron, angles 85 to 95°]. As has 6 Cr at 2.60 Å.", "Formation energy: −0.130 eV per atom, from antiferromagnetic bcc Cr (space group Im-3m) and grey As (space group R-3m).", "Magnetism: antiferromagnetic, with no net moment. Spins are opposed in all of the Cr–Cr pairs at 2.71 Å and in none at 3.84 Å. The spins form alternating (001) layers, 2.7 Å apart. The moments within atomic spheres, whose radii are about 0.4 of each atom's shortest bond and so grow with it, are Cr ±2.52 μB.", "This is the lowest state found from 28 collinear starts. On one structure close to the final one, rougher runs with fewer k-points give the states these energies in meV per Cr, by the share of Cr–Cr pairs that are opposed: this order (all at 2.71 Å, none at 3.84 Å and none at 6.65 Å), −100; all at 2.71 Å, 2/3 at 3.84 Å and 2/3 at 6.65 Å, −32; parallel, 0; half at 2.71 Å, 2/3 at 3.84 Å and 4/9 at 6.65 Å, +23. With each relaxed and with the full k-points, this state lies 46 meV per Cr below parallel spins. The list leaves out further states, from +88 up.", "Band gap (BLYP): none, so it is a metal. The density of states at the Fermi level, averaged over about 0.1 eV, is 0.41 per eV per atom."]}, "run_times": {"this_calculation": ["BLYP single point, 25 runs: from 7 s (8 atoms, 90 k-points, spin-polarised) to 51 s (16 atoms, 112 k-points, spin-polarised, light settings) on 4 vCPUs, summing to 7.0 min.", "BLYP single point, 12 runs (spin-polarised): from 6 s to 29 s (both of those: 16 atoms, 120 k-points, light settings) on 16 vCPUs, summing to 2.7 min.", "BLYP relaxation, 10 runs (spin-polarised): from 8 s (8 atoms, 280 k-points, 5 steps) to 29 s (8 atoms, 648 k-points, 5 steps) on 16 vCPUs, summing to 2.9 min.", "BLYP single point with band energies (4 atoms, 3,024 k-points, bands at 883 k-points, spin-polarised): 23 s on 16 vCPUs (Intel Xeon).", "Together these used 2.1 vCPU-hours."]}}